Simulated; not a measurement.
{"formula": "BaCaPdAl", "space_group": "R3m", "property": "magnetic ground state among collinear orders", "method": {"name": "r²SCAN+rVV10", "program": "dft", "known_error": "On metals with no moment on V to Ni or in an f shell in our tests, it told rightly whether a magnet has a net moment or is an antiferromagnet in 4 of 7, gave moments to 7 of 18 that have no magnetic order, and made weak magnets' moments several times too large. Its competing phases and elements may have used any of our builds. Put on one zero, their energies agreed within 0.13 meV per atom in nine of ten, but about one magnetic run in fifty ended in another state."}, "notes": ["The moments are spins alone, and a site's is that within a sphere whose radius is about 0.4 of its atom's shortest bond.", "The polarisation is averaged over about 0.1 eV.", "r²SCAN+rVV10 can give a metal moments that are too large, or that the real one lacks, and can choose the wrong order."], "caution": "Some of these results are doubtful; see the notes after them.", "values": {"magnetic_order": "ferromagnetic", "kind_of_order_is_decided_in_this_method": false, "net_moment_μB_per_formula_unit": 0.75, "magnetisation_T": 0.066, "site_moments_μB": {"Ba": 0.11, "Ca": 0.03, "Pd": 0.06, "Al": 0.04}, "spin_polarisation_at_fermi_level_percent": 0, "list_of_orders": [{"order": "parallel spins", "energy_meV_per_magnetic_atom": 0}, {"order": "no moments", "energy_meV_per_magnetic_atom": 32}]}, "structure": {"cell": {"a": 4.335, "c": 24.468}, "sites": [["Ba", "3a", 0, 0, 0], ["Ca", "3a", 0, 0, 0.179], ["Pd", "3a", 0, 0, 0.4358], ["Al", "3a", 0, 0, 0.7649]], "relaxed_in": "r²SCAN+rVV10", "starting_structure": "a calculated one from the Alexandria database"}, "ground_state": {"method": "r²SCAN+rVV10", "program": "dft", "energy_above_hull_meV_per_atom": 110}, "notes_on_the_results": {"notes": ["By their coarse meshes of k-points, the list's energies can be several meV off.", "The magnetic order is undecided, since no order with opposed spins was tried. The values are for parallel spins.", "This is the lowest state found from two collinear starts. The list's distances and energies, per Pd, are from rougher runs with fewer k-points, on the structure relaxed from parallel spins. With the two compared states relaxed and with the full k-points, the best other state lies 25 meV per Pd higher. Most of the moment lies outside the spheres of the atoms that count as magnetic, so these energies aren't couplings between those atoms' spins."]}}